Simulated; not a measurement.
{"formula": "YMnFeP2", "space_group": "I-4m2", "property": "Bader charges", "method": {"name": "r²SCAN, with Bader's analysis of the density", "program": "our DFT code", "known_error": "In our tests on over 100 crystals, our DFT code's and VASP's mean charges of an element differed by 0.01 e in the median, and by about 0.3 e at most, in perchlorates, where our DFT code's match a calculation with all the electrons."}, "notes": ["A Bader charge is not an oxidation state: in a salt it's usually smaller, and in an alloy it also counts how the atoms share the space.", "Our own script averages the atoms' charges, and gives any maximum of the density on a bond between two like atoms of a non-metal or metalloid to those atoms.", "Electrons between the atoms, as in an electride, count as an atom's unless the density has a maximum there.", "The remaining notes are on the crystal's structure and ground state.", "r²SCAN puts the magnetic metals Cr, Fe and Co too low in energy beside many of their compounds, so one that has been made can seem unstable, most of all where that element is among its competing phases.", "r²SCAN can give a metal moments that are too large, or that the real one lacks, and can choose the wrong order."], "caution": "The crystal's structure or ground state is in some doubt; see the notes after the results.", "structure": {"cell": {"a": 3.857, "c": 9.993}, "sites": [["Y", "2a", 0, 0, 0], ["Mn", "2c", 0, 0.5, 0.25], ["Fe", "2d", 0, 0.5, 0.75], ["P", "4e", 0, 0, 0.3739]], "relaxed_in": "r²SCAN", "starting_structure": "a calculated one from the Alexandria database"}, "values": {"mean_charges_e": {"Y": 1.7, "Mn": 0.52, "Fe": 0.22, "P": -1.22}, "mean_basin_volumes_Å3": {"Y": 14.5, "Mn": 11.1, "Fe": 11.7, "P": 18.5}}, "ground_state": {"method": "r²SCAN", "program": "our DFT code", "energy_above_hull_meV_per_atom": 176, "magnetic_order": "antiferromagnetic"}, "notes_on_the_results": {"notes": ["The remaining notes are on the crystal's structure and ground state.", "In its magnetic order, a distortion strains the crystal by up to 1.2%, which is averaged out in the structure that is given."]}, "run_times": {"this_property": ["Our DFT code, r²SCAN single point with Bader charges (10 atoms, 600 k-points, spin-polarised): 51 s on 16 vCPUs (AMD EPYC)."]}}